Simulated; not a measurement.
{"step": "C2H4* → CH2CH* + H*", "face": "tetragonal MoSi₂(110)", "about": "Part of a network of reactions for the thermal atomic layer deposition of MoSi2 on itself. The slab was cut from the crystal at rev-vdW-DF2's lattice (a = 3.215, c = 7.867 Å), and is 6.8 Å thick, with its lowest 50% of atoms held and Mo and Si outermost. In rev-vdW-DF2 its surface energy is 8% above that of the lowest face that was tried, (112), at chemical potentials midway between those of the film's equilibria with its two neighbouring solids. In rev-vdW-DF2's tests of this slab with Cl, CO and an adatom, a finer k-mesh than the energies' moved an energy of adsorption by up to 0.005 eV (0.2%), a wider cell (where the site was the same) by 0.007 eV (0.3%), and more held layers by 0.04 eV (2.1%), where the percentages are of those energies' mean size. The film is taken to be this form of the crystal, though it may grow in another, or be amorphous.", "method": "Plane-wave PAW DFT in our DFT code. rev-vdW-DF2 made the structures and vibrations, from starts that learned potentials proposed, and r²SCAN+rVV10, optB88-vdW and RPBE are single points on those structures. optB88-vdW is close kin to rev-vdW-DF2, so their agreement shows little, and RPBE has no dispersion, so it binds large fragments too weakly. A star marks what is adsorbed. Each fragment is alone in its cell on a clean face, where a film that grows is crowded and rough. Energies are electronic, with no zero-point energy unless they say so. The slab is Mo28Si56, with its lowest 42 atoms held, in a cell of 1.25 nm² by 25 Å, with a dipole correction. Its k-mesh is 2×2 shifted for structures and 3×3 for energies, which are extrapolated from a Gaussian smearing of 0.2 eV. Each energy had a search for lower electronic states. rev-vdW-DF2's also tested for a magnet, and the other methods have spin only where it found one. Wavenumbers are with the slab held still, so by the reduced mass the stretch of a bond to one of its atoms is too low, by up to about half where that atom is much the lighter. Reactants and products are each at their lowest found, and apart, from runs that aren't among those timed here. Free molecules and solids were relaxed in rev-vdW-DF2 too, in cells and meshes of their own, and each method has one cutoff for them and the slab. Atoms count as bonded within 1.22 times the sum of their covalent radii plus 0.1 Å, and hollows of different stacking aren't told apart.", "search": "The learned potential PET-MAD began 18 scans and 40 guesses with the bonds half made, and refined the lowest, which it also tried at 24 other places. Another learned potential climbed from 32 copies of the lowest tops. DFT tried 2 of the lowest paths, and a lower one may exist. Moves between sites and conformers are taken to be faster than the step. One calculator jumped between all these structures, which is the likely cause of any warning on its trajectory's energy.", "known_errors": ["Against 15 barriers of small molecules on Ru, Rh, Ir and NiAl, derived from measurements (three are those of functionals that match molecular beams, one of them RPBE), the mean absolute error was 0.41 eV (46% of the mean size) in rev-vdW-DF2, 0.50 (55%) in r²SCAN+rVV10, 0.35 (39%) in optB88-vdW and 0.16 (18%) in RPBE. On average rev-vdW-DF2 put the 7 from the gas 0.56 eV (77%) too low, the 5 splittings on the surface 0.29 eV (31%) too low and the 3 recombinations 0.28 eV (22%) too high. In rev-vdW-DF2, 29 differences between them of over 0.2 eV (0.87 on average) were 58% off, and 86% had the right sign. So rev-vdW-DF2 missed our pass mark (0.2 eV and 25%, with differences under 50% off and 85% right in sign). RPBE met it. Trends between faces are barely tested. No measured case had a halogen, a precursor or a large ligand, or was on Mo or a silicide.", "A random 162 steps were searched again on PET-MAD alone, about three times as hard and from another seed. In rev-vdW-DF2 its top was over 0.1 eV lower (about 14% of a typical barrier) in 24, and that much higher in 11. Only 10 of the lower ones were converged saddles that lead to the products, and those were at most 0.5 eV lower.", "As a test of the program alone, VASP made r²SCAN+rVV10 single points on the same structures for 1099 steps of smaller fragments without spin. Its barriers differed from our DFT code's by a mean 0.004 eV (0.6% of their mean size), and by at most 0.03."], "outcome": "The top is a saddle that was converged on DFT's forces, with a negative curvature along its mode. DFT relaxations from its two sides gave the structures before and after it. Those could stop at 0.05 eV/Å, so either may be a shelf and no true minimum.", "top_above_the_reactants_eV": {"rev-vdW-DF2": 0.58, "r²SCAN+rVV10": 0.66, "optB88-vdW": 0.6, "RPBE": 0.62, "range": "0.08 eV, 13% of their mean size (0.08 eV without RPBE)"}, "top_above_the_free_molecule_eV": {"rev-vdW-DF2": -0.67, "r²SCAN+rVV10": -0.78, "optB88-vdW": -0.54, "RPBE": 0.26, "range": "1.04 eV, 185% of their mean size (0.24 eV without RPBE)", "signs": "differ, but only by RPBE's"}, "reaction_energy_eV": {"rev-vdW-DF2": 0.22, "r²SCAN+rVV10": 0.38, "optB88-vdW": 0.16, "RPBE": 0.15, "range": "0.23 eV, 101% of their mean size (0.22 eV without RPBE)", "signs": "agree"}, "rates": {"about": "By transition-state theory, at kT/h over the highest in free energy of the top and the two sides, with no tunnelling, diffusion or count of equivalent paths. Where two fragments meet, a constant is per site, and is to be multiplied by both coverages. The adsorbate's atoms vibrate harmonically on a rigid slab, with imaginary modes and those under 50 cm⁻¹ raised to that, which understates the entropy of what is loosely bound.", "°C": [200, 300, 400], "forward": {"rev-vdW-DF2_zero_point_change_to_the_top_eV": -0.14, "rev-vdW-DF2_prefactor_over_the_top_at_300_°C_per_s": "1.1e+13", "log10_rate_constant_per_s": {"rev-vdW-DF2": [8.3, 9.2, 9.8], "r²SCAN+rVV10": [7.4, 8.5, 9.2], "optB88-vdW": [8.1, 9.0, 9.7], "RPBE": [7.9, 8.9, 9.5], "range": [0.9, 0.7, 0.6], "range_without_RPBE": [0.9, 0.7, 0.6]}}, "backward": {"rev-vdW-DF2_zero_point_change_to_the_top_eV": -0.02, "rev-vdW-DF2_prefactor_over_the_top_at_300_°C_per_s": "2.1e+12", "log10_rate_constant_per_s": {"rev-vdW-DF2": [8.7, 9.3, 9.8], "r²SCAN+rVV10": [9.6, 10.0, 10.4], "optB88-vdW": [7.9, 8.7, 9.2], "RPBE": [7.6, 8.4, 9.0], "range": [2.0, 1.6, 1.4], "range_without_RPBE": [1.7, 1.3, 1.2]}}, "from_the_gas": {"about": "Of an ideal gas that is trapped at every collision, and then either leaves or takes this step, on 15 sites a nm².", "collisions_per_site_and_s_at_10_Pa": [15000.0, 14000.0, 13000.0], "log10_chance_per_collision": {"rev-vdW-DF2": [0.0, 0.0, 0.0], "r²SCAN+rVV10": [0.0, 0.0, 0.0], "optB88-vdW": [0.0, 0.0, -0.1], "RPBE": [-5.9, -5.6, -5.3], "range": [5.9, 5.6, 5.3], "range_without_RPBE": [0.0, 0.0, 0.1]}}}, "in_rev-vdW-DF2": {"apart": {"C2H4*": "C to 1 Mo and 1 Si (×2); H to 1 Mo (×2)", "CH2CH*": "C to 1 Mo and 1 Si; C to 1 Mo", "H*": "H to 1 Mo"}, "along_the_path": {"before": {"eV_against_the_top_on_the_structures_mesh": -0.58, "parting_C1–H3_Å": 1.15, "bonded": "C to 1 Mo and 1 Si (×2); H to 1 Mo (×2)"}, "top": {"eV_against_the_top_on_the_structures_mesh": 0.0, "parting_C1–H3_Å": 1.76, "bonded": "C to 1 Mo and 1 Si (×2); H to 1 Mo"}, "after": {"eV_against_the_top_on_the_structures_mesh": -0.19, "parting_C1–H3_Å": 2.62, "bonded": "C to 1 Mo and 1 Si (×2); H to 1 Mo (×2)"}}, "at_the_top": {"bonds_to_the_slab_Å": {"C1–Si(s)": [1.86], "C1–Mo(s)": [2.42], "H3–Mo(s)": [1.76], "C4–Si(s)": [1.94], "C4–Mo(s)": [2.65]}, "own_bonds_Å": {"C1–H2": 1.1, "C1–C4": 1.5, "C4–H5": 1.11, "C4–H6": 1.15}, "bader_charge_e": -1.64, "bader_charges_e": {"C1": -0.83, "H2": 0.04, "H3": -0.19, "C4": -0.63, "H5": 0.04, "H6": -0.06}, "work_function_eV": {"clean": 4.45, "with_it": 4.31}, "d_band_centre_of_the_bonded_atoms_when_clean_eV": -0.11, "largest_move_of_a_slab_atom_Å": 0.2, "wavenumbers_cm-1": "787i 219 305 346 466 522 601 653 881 965 993 1055 1157 1378 1686 2445 2911 2992", "structure_Å": "C1 0.00 0.00 1.56; H2 0.52 -0.40 2.44; H3 -1.22 -1.26 1.67; C4 -0.90 1.20 1.70; H5 -1.69 1.17 2.48; H6 -0.32 2.15 1.94; Si(s) 1.00 0.35 0.02; Mo(s) -0.88 -1.60 -0.03; Si(s) -1.83 0.99 0.00; Mo(s) -0.02 2.97 -0.06"}}, "notes": ["No barrier was sought between the gas and its adsorbed state."], "run_times": ["a search for a fragment's poses with the learned potential PET-MAD (90 atoms): 125 s on 16 vCPUs (AMD EPYC).", "a search for a step's saddles with the learned potential PET-MAD (90 atoms): 661 s on 16 vCPUs (AMD EPYC).", "rev-vdW-DF2 search for a saddle and its ends in our DFT code, with the learned potential PET-MAD choosing the steps (90 atoms): 394 s on 16 vCPUs (AMD EPYC).", "rev-vdW-DF2 relaxation of a slab in our DFT code (84 atoms): 23 s on 16 vCPUs (AMD EPYC).", "rev-vdW-DF2 single point on a slab in our DFT code, with a search for lower electronic states, 3 runs (84 to 90 atoms): 23 to 428 s each on 16 vCPUs (AMD EPYC, Intel Xeon).", "r²SCAN+rVV10 single point on a slab in our DFT code, with a search for lower electronic states, 2 runs (84 to 90 atoms): 89 to 189 s each on 16 vCPUs (AMD EPYC).", "optB88-vdW single point on a slab in our DFT code, with a search for lower electronic states, 2 runs (84 to 90 atoms): 34 to 41 s each on 16 vCPUs (AMD EPYC).", "RPBE single point on a slab in our DFT code, with a search for lower electronic states, 2 runs (84 to 90 atoms): 37 to 53 s each on 16 vCPUs (AMD EPYC).", "searches for saddles and their ends with a learned potential, and not DFT (90 atoms): 17 s on one shared H100.", "rev-vdW-DF2 force constants of an adsorbate by finite differences in our DFT code (90 atoms): 644 s on 16 vCPUs (AMD EPYC)."]}